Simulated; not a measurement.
{"formula": "Ba2RhZnN", "space_group": "P4/mmm", "property": "electric field gradients and quadrupole couplings", "method": {"name": "r²SCAN+rVV10", "program": "dft", "known_error": "In our tests on 74 crystals, 83 quadrupole couplings of various elements lay typically 10% from the measured ones, and within 25% four times in five, though small ones can be far off."}, "notes": ["The gradients are for atoms at rest. Vzz is the tensor's principal value of largest size. A coupling is the size of eQVzz/h, for the isotope's tabulated quadrupole moment Q (Stone, IAEA, INDC(NDS)-0833, 2021)."], "caution": "Some of these results are doubtful; see the notes after them.", "structure": {"cell": {"a": 5.725, "c": 3.789}, "sites": [["Ba", "2e", 0, 0.5, 0.5], ["Rh", "1a", 0, 0, 0], ["Zn", "1c", 0.5, 0.5, 0], ["N", "1b", 0, 0, 0.5]], "relaxed_in": "r²SCAN+rVV10", "starting_structure": "a calculated one from the Alexandria database"}, "values": {"sites": {"Ba": {"Vzz_1e21_V_per_m2": -22.6, "asymmetry": 0.06, "isotope": "137Ba", "quadrupole_coupling_size_MHz": 129, "highest_NQR_line_MHz": 64.5}, "Rh": {"Vzz_1e21_V_per_m2": -15.4, "asymmetry": 0.0}, "Zn": {"Vzz_1e21_V_per_m2": -3.88, "asymmetry": 0.0, "isotope": "67Zn", "quadrupole_coupling_size_MHz": 11.5, "highest_NQR_line_MHz": 3.44}, "N": {"Vzz_1e21_V_per_m2": -3.99, "asymmetry": 0.0, "Vzz_axis": "along c (towards a neighbouring Rh)", "isotope": "14N", "quadrupole_coupling_size_MHz": 1.97, "highest_NQR_line_MHz": 1.48}}}, "ground_state": {"method": "r²SCAN+rVV10", "program": "dft", "energy_above_hull_meV_per_atom": 103, "magnetic_order": "none"}, "notes_on_the_results": {"notes": ["By Löwdin's projections, N's p orbital along the axis of Vzz holds 1.44 electrons, and the two across it 1.31 each on average. These counts move charge from anions to cations, so they compare only between sites with like neighbours, and to about 0.03 electron. In our tests an imbalance of under 0.2 electron followed the gradient poorly.", "At Ba, Rh and Zn, a coarser mesh of k-points may change the gradient by up to a quarter, or by 0.04 × 10²¹ V/m² where it is small."]}, "run_times": {"this_property": ["r²SCAN+rVV10 single point with electric field gradients (5 atoms, 2,940 k-points): 14 s on 16 vCPUs (AMD EPYC).", "r²SCAN+rVV10 single point with electric field gradients (5 atoms, 1,536 k-points): 24 s on 4 vCPUs (AMD EPYC).", "r²SCAN+rVV10 single point (5 atoms, 648 k-points): 18 s on 4 vCPUs (AMD EPYC).", "Together these used 6.5 vCPU-minutes."]}}